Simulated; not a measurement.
{"formula": "MgV4O10", "space_group": "P-1", "property": "electronic permittivity and Born charges", "method": {"name": "HSE06 perturbation theory, with the ions held, on the structure from r²SCAN+U (U = 1 eV on V), in its magnetic order", "program": "dft", "known_error": "In our tests of HSE06 on 15 magnetic insulators, beside four in which it gave no value or didn't finish, the electronic permittivity was typically 6% from the measured one, and no crystal's mean error was much over 10%, except in two compounds of Eu, whose values were 20 and 51% too high."}, "notes": ["The indices and the reflectance, at normal incidence, hold well below the gap and above the vibrations, and the polarisability is by Clausius and Mossotti's relation. A single permittivity is a mean over directions, and the single index and the reflectance follow from the mean electronic permittivity. The principal indices are listed lowest first, and the birefringence is their spread.", "Tensors have x along a and y in the plane of a and b, and a Born tensor is that of the atom at its site's listed position, with a row for each direction of the field. An element's sites are numbered in the structure's order.", "The structure's stability wasn't tested in HSE06.", "The remaining notes are on the crystal's structure and ground state.", "r²SCAN+U can choose the wrong magnetic order, or give one to a crystal that really has none.", "A U can give moments to a compound with one d electron that really has none, as it does the metal SrVO₃, and VO₂, whose ions really pair."], "caution": "The crystal's structure or ground state is in some doubt; see the notes after the results.", "structure": {"cell": {"a": 5.635, "b": 5.803, "c": 6.577, "alpha": 91.97, "beta": 103.93, "gamma": 103.05}, "sites": [["Mg", "1a", 0, 0, 0], ["V", "2i", 0.1628, 0.5525, 0.2785], ["V", "2i", 0.3941, 0.658, 0.8359], ["O", "2i", 0.0067, 0.251, 0.7813], ["O", "2i", 0.0582, 0.7199, 0.8083], ["O", "2i", 0.295, 0.574, 0.5392], ["O", "2i", 0.3834, 0.1031, 0.1328], ["O", "2i", 0.3946, 0.5749, 0.1287]], "relaxed_in": "r²SCAN+U (U = 1 eV on V)", "starting_structure": "a calculated one from the Materials Project"}, "values": {"electronic_permittivity": 3.68, "refractive_index": 1.92, "principal_refractive_indices": [1.726, 1.966, 2.052], "birefringence": 0.325, "reflectance_below_the_gap": 0.099, "electronic_polarisability_Å3_per_formula_unit": 22.8, "electronic_permittivity_tensor": [[3.85, 0.23, 0.12], [0.23, 3.04, 0.04], [0.12, 0.04, 4.16]], "born_charges_e": [{"site": "Mg", "mean": 2.73, "tensor": [[2.39, -0.3, 0.68], [0.4, 3.38, 0.22], [0.14, 0.07, 2.43]]}, {"site": "V1", "mean": 4.09, "tensor": [[4.43, 0.64, -0.03], [0, 2.81, 0.1], [-0.06, -0.23, 5.02]]}, {"site": "V2", "mean": 3.99, "tensor": [[4.38, 0.41, 0.42], [0.72, 2.88, -0.04], [0.38, 0.19, 4.7]]}, {"site": "O1", "mean": -1.52, "tensor": [[-1.64, 0.66, -0.44], [0.58, -1.84, 0.47], [-0.5, 0.76, -1.09]]}, {"site": "O2", "mean": -1.9, "tensor": [[-2.58, -0.87, -0.56], [-0.68, -1.88, -0.56], [-0.3, -0.8, -1.25]]}, {"site": "O3", "mean": -2.08, "tensor": [[-0.88, -0.07, -0.52], [-0.04, -0.43, -0.14], [-0.44, -0.08, -4.92]]}, {"site": "O4", "mean": -1.67, "tensor": [[-1.72, -0.98, -0.36], [-1.04, -2.26, -0.4], [-0.44, -0.55, -1.03]]}, {"site": "O5", "mean": -2.27, "tensor": [[-3.18, 0.37, 1.15], [0.27, -0.97, 0.45], [1.29, 0.67, -2.65]]}]}, "ground_state": {"method": "r²SCAN+U", "program": "dft", "energy_above_hull_meV_per_atom": 30, "magnetic_order": "antiferromagnetic"}, "notes_on_the_results": {"notes": ["The remaining notes are on the crystal's structure and ground state.", "The crystal's relaxation moved far from the starting structure.", "The crystal's relaxation began in space group P1 with 15 atoms in the primitive cell, and ended within 0.03 Å of the higher symmetry of space group P-1.", "Another structure of this formula, one from the Materials Project in space group P-1 too but with its atoms arranged differently, lies 10 meV per atom below the crystal."]}, "run_times": {"this_property": ["HSE06 single point (30 atoms, 12 k-points, spin-polarised): 6.7 min on 16 vCPUs (Intel Xeon).", "HSE06 DFPT permittivity and Born charges with their ground state (30 atoms, 12 k-points, further k-points of its own for the field's response, spin-polarised): 9.7 min on 32 vCPUs (Intel Xeon).", "Together these used 7.0 vCPU-hours."]}}